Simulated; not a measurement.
{"formula": "Sr2CuO4", "space_group": "I4/mmm", "property": "electron–phonon coupling and superconductivity", "method": {"name": "Harmonic phonons and their coupling to the electrons by linear response in r²SCAN, without spin–orbit coupling, and then the isotropic Eliashberg equations, with an assumed μ* of 0.13, the conventional value (arXiv:cond-mat/9604124), which we take at the phonons' root mean square energy", "program": "dft", "known_error": "In our tests on 39 superconductors it gave 0.3 to 5.5 times the measured transition temperature, and typically 1.3 times, on 20 its λ was typically 1.5 times the value inferred from experiment, and a few metals that hardly superconduct, or don't, got transitions of up to 12 K."}, "notes": ["The mesh of phonons stands for a supercell 15 Å wide. The electrons' smearing of 0.4 eV, with which the phonons were calculated, can hide a weak charge-density wave. For the sums over the Fermi surface, the phonons and their coupling were interpolated onto a much denser mesh.", "A transition temperature of zero means that none was found down to 0.1 K."], "caution": "Some of these results are doubtful; see the notes after them.", "structure": {"cell": {"a": 3.847, "c": 12.261}, "sites": [["Sr", "4e", 0, 0, 0.3592], ["Cu", "2a", 0, 0, 0], ["O", "4c", 0, 0.5, 0], ["O", "4e", 0, 0, 0.156]], "relaxed_in": "r²SCAN", "starting_structure": "a calculated one from the Materials Project"}, "values": {"electron_phonon_coupling_lambda": 0.27, "lambda_by_the_element_that_moves": {"Sr": 0.02, "Cu": 0.03, "O": 0.21}, "three_lowest_branches_share_of_lambda_percent": 4, "most_strongly_coupled_share_of_the_zone_that_gives_half_of_lambda_percent": 24, "superconducting_temperature_K": 0.0, "superconducting_temperature_at_other_mu_star_K": {"0.10": 0, "0.16": 0}, "superconducting_temperature_anisotropic_K": 0.0, "sommerfeld_coefficient_with_phonon_enhancement_mJ_per_K2_per_mol_of_formula_units": 3.2, "states_of_both_spins_at_fermi_level_per_eV_per_atom": 0.15, "plasma_energy_eV": 3.4, "root_mean_square_fermi_speed_1e6_m_per_s": 0.61, "coupling_weighted_logarithmic_mean_phonon_energy_meV": 41, "coupling_weighted_root_mean_square_phonon_energy_meV": 46, "lambda_times_mean_square_phonon_energy_meV2": 550, "phonon_energy_below_which_half_of_lambda_lies_meV": 46, "highest_phonon_energy_meV": 70}, "measured": ["Measured: superconducting temperature 95 K (maximum Tc, oxygen content 4-δ)."], "ground_state": {"method": "r²SCAN", "program": "dft", "energy_above_hull_meV_per_atom": 33, "magnetic_order": "none"}, "notes_on_the_results": {"notes": ["The density of states is averaged over much less than 0.1 eV, and a mean over that range differs from it.", "With an eighth of the points on the mesh for the Fermi surface, λ comes out within 1%. The full mesh's density of states is within 3% of the converged one. There were 2 runs, in which the phonons' mesh, the k-points and the Fermi surface's mesh stood for supercells of the following widths. At 12, 35 and 85 Å, the softest phonons depended much on their interpolation, and λ was 0.26. The run at 15, 31 and 92 Å gave this result. At q = (0.5, 0, 0.5) in the reciprocal axes of the cell that is given, where a distortion would double the primitive cell, the phonons are merely interpolated, so an instability there could be missed.", "The remaining notes are on the crystal's structure and ground state.", "By the formula's charges, there are holes on its Cu or its anions, which r²SCAN may spread too far. So the real crystal may have moments or a gap, as most other salts with such holes do in our calculations."]}, "run_times": {"this_property": ["r²SCAN single point, 2 runs (7 atoms): 5 s (100 k-points) and 12 s (972 k-points) on 4 vCPUs (Intel Xeon).", "r²SCAN relaxation (7 atoms, 400 k-points, 4 steps): 13 s on 4 vCPUs (Intel Xeon).", "r²SCAN DFPT electron–phonon coupling with its ground state, Boltzmann resistivity and Eliashberg equations, 2 runs (7 atoms): 17 min (256 k-points, 32-point q-mesh, 6,912-point fine k- and q-mesh) and 19 min (9×9×9 k-mesh, 3×3×3 q-mesh, 22×22×22 fine k- and q-mesh) on 60 vCPUs (Intel Xeon).", "Together these used 35 vCPU-hours."]}}